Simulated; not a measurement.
{"formula": "Y2NiSn6", "space_group": "Cmmm", "property": "relaxed structure and formation energy", "method": {"name": "r²SCAN", "program": "dft", "known_error": "On alloys and other crystals with few anions or none in our tests, it missed measured formation enthalpies by 0.05 eV per atom and volumes by 1.5% on average. Its competing phases and elements may have used any of our builds. Put on one zero, their energies agreed within 0.13 meV per atom in nine of ten, but about one magnetic run in fifty ended in another state."}, "notes": ["A learned potential took the relaxation's first steps, and DFT finished it. No distortion of lower symmetry was looked for, except any that an order of spins or orbitals brings, so the crystal may be unstable against one.", "The values with spin–orbit coupling rest on a further run, with no atom moved. All the others leave it out.", "The hull is built from a list of measured and predicted phases of these elements, in the same method. Most of those were relaxed by a learned potential and then loosely by DFT, which in a few left the potential's cell as it was.", "In our tests the cohesive energies of 22 transition metals missed by 0.4 eV per atom on average, and a compound carries its elements' errors in proportion.", "The states at the Fermi level are averaged over about 0.1 eV.", "A label such as Sn1 counts that element's sites, in the structure's order.", "The formation energy is relative to hcp Y (ferromagnetic in r²SCAN, unlike the real metal; the moments lower that metal by about 40 meV per Y atom), ferromagnetic fcc Ni and grey Sn.", "Our list of phases has no other structure of this formula, so none was compared.", "r²SCAN puts grey tin, the reference for Sn, about 0.1 eV per atom too far below white tin, the metal (against the real difference in Mehl et al., arXiv:2010.07168). So a metal's formation energy can be about 0.1 eV too high for each Sn atom, as our fit to measured intermetallics also finds, with a wide scatter. That changes its energy above the hull only where elemental Sn is a competing phase."], "structure": {"cell": {"a": 4.33, "b": 22.901, "c": 4.396}, "sites": [["Y", "4i", 0, 0.1752, 0], ["Ni", "2c", 0.5, 0, 0.5], ["Sn", "4i", 0, 0.4323, 0], ["Sn", "4j", 0, 0.0684, 0.5], ["Sn", "4j", 0, 0.2932, 0.5]], "relaxed_in": "r²SCAN", "before_relaxation": {"source": "a calculated one, made by putting other elements into a structure from the Materials Project or the Crystallography Open Database and relaxing it with the learned potential PET-OMat", "space_group": "Cmmm", "cell": {"a": 4.412, "b": 22.401, "c": 4.46}, "sites": [["Y", "4i", 0, 0.1781, 0], ["Ni", "2c", 0.5, 0, 0.5], ["Sn", "4i", 0, 0.4305, 0], ["Sn", "4j", 0, 0.0704, 0.5], ["Sn", "4j", 0, 0.2957, 0.5]]}}, "values": {"formation_energy_eV_per_atom": -0.489, "energy_above_hull_meV_per_atom": 0, "cohesive_energy_eV_per_atom": 4.1, "band_gap_eV": 0.0, "states_at_fermi_level_per_eV_per_atom": 0.32, "unenhanced_sommerfeld_coefficient_mJ_per_K2_per_mol_of_atoms": 0.76, "density_g_per_cm3": 7.23, "volume_Å3_per_atom": 24.22, "magnetic_order": "none", "formation_energy_with_spin_orbit_eV_per_atom": -0.489, "band_gap_with_spin_orbit_eV": 0.0, "states_at_fermi_level_with_spin_orbit_per_eV_per_atom": 0.33, "dimensions_of_bonding": 3, "is_polar": false, "nearest_neighbours_Å": {"Ni–Sn": 2.67, "Sn–Sn": 2.93, "Y–Sn": 3.17}, "neighbours": {"Y": "10 Sn at 3.17 to 3.48 Å", "Ni": "8 Sn (4 at 2.67 and 4 at 2.69 Å) [cube]", "Sn1": "2 Ni at 2.69 Å (110° apart), 5 Sn (4 at 3.09 and 1 at 3.10 Å) and 2 Y at 3.28 Å", "Sn2": "2 Ni at 2.67 Å (108° apart), 5 Sn (4 at 3.09 and 1 at 3.14 Å) and 2 Y at 3.29 Å", "Sn3": "2 Sn at 2.93 Å and 6 Y (4 at 3.17 and 2 at 3.48 Å)"}, "lowest_mixture_of_other_formulas": [{"formula": "YNiSn2", "space_group": "Pnma", "share_of_atoms": 0.444, "formation_energy_eV_per_atom": -0.6, "structure_is_from": "the Materials Project"}, {"formula": "Y2Sn5", "space_group": "Pmmn", "share_of_atoms": 0.389, "formation_energy_eV_per_atom": -0.549, "structure_is_by_analogy": true}, {"formula": "Sn", "share_of_atoms": 0.167}], "energy_above_that_mixture_meV_per_atom": -9}, "notes_on_the_results": {"notes": ["The relaxed crystal is itself among the listed phases, one built by analogy.", "No lower state came from starting with parallel or opposed spins."]}, "run_times": {"relaxation_and_ground_state": ["r²SCAN single point, 7 runs (9 atoms): from 13 s (288 k-points, light settings) to 29 s (480 k-points) on 4 vCPUs (AMD EPYC), summing to 2.3 min.", "r²SCAN single point, 4 runs (18 atoms, spin-polarised, light settings): from 16 s (80 k-points) to 26 s (144 k-points) on 16 vCPUs (AMD EPYC), summing to 75 s.", "r²SCAN relaxation (9 atoms, 243 k-points, 6 steps): 11 s on 16 vCPUs (AMD EPYC).", "r²SCAN single point with band energies (9 atoms, 243 k-points, bands at 198 k-points): 11 s on 16 vCPUs (AMD EPYC).", "r²SCAN single point with density of states (9 atoms, 100 k-points, 800-point k-mesh for the density of states): 13 s on 16 vCPUs (AMD EPYC).", "r²SCAN+SOC single point with density of states (9 atoms, 100 k-points, 800-point k-mesh for the density of states): 20 s on 16 vCPUs (AMD EPYC).", "Together these used 44 vCPU-minutes."]}}